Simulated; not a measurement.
{"formula": "Y4ZnSe2S", "space_group": "P2/m", "property": "electric field gradients and quadrupole couplings", "method": {"name": "r²SCAN", "program": "dft", "known_error": "In our tests on 74 crystals, 83 quadrupole couplings of various elements lay typically 10% from the measured ones, and within 25% four times in five, though small ones can be far off."}, "notes": ["The gradients are for atoms at rest. Vzz is the tensor's principal value of largest size. A coupling is the size of eQVzz/h, for the isotope's tabulated quadrupole moment Q (Stone, IAEA, INDC(NDS)-0833, 2021). A site's number counts its element's sites in the structure's order."], "caution": "Some of these results are doubtful; see the notes after them.", "values": {"sites": {"Y1": {"Vzz_1e21_V_per_m2": -4.05, "asymmetry": 0.36}, "Y2": {"Vzz_1e21_V_per_m2": 3.55, "asymmetry": 0.17}, "Zn": {"Vzz_1e21_V_per_m2": 5.23, "asymmetry": 0.19, "Vzz_axis": "along b", "isotope": "67Zn", "quadrupole_coupling_size_MHz": 15.4, "highest_NQR_line_MHz": 4.6}, "Se1": {"Vzz_1e21_V_per_m2": 3.51, "asymmetry": 0.55}, "Se2": {"Vzz_1e21_V_per_m2": 4.05, "asymmetry": 0.69}, "S": {"Vzz_1e21_V_per_m2": -1.28, "asymmetry": 0.95, "isotope": "33S", "quadrupole_coupling_size_MHz": 2.14, "highest_NQR_line_MHz": 1.22}}}, "structure": {"cell": {"a": 7.068, "b": 3.96, "c": 7.119, "beta": 108.46}, "sites": [["Y", "2m", 0.2525, 0, 0.7654], ["Y", "2n", 0.2459, 0.5, 0.2404], ["Zn", "1a", 0, 0, 0], ["Se", "1f", 0, 0.5, 0.5], ["Se", "1g", 0.5, 0, 0.5], ["S", "1e", 0.5, 0.5, 0]], "relaxed_in": "r²SCAN", "starting_structure": "a calculated one from the Alexandria database"}, "ground_state": {"method": "r²SCAN", "program": "dft", "energy_above_hull_meV_per_atom": 24, "magnetic_order": "none"}, "notes_on_the_results": {"notes": ["At Y1, Y2, Se1, Se2 and S, a coarser mesh of k-points may change the gradient by up to a quarter, or by 0.04 × 10²¹ V/m² where it is small.", "Where the asymmetry is near 1, Vzz's sign and axis say little."]}, "run_times": {"this_property": ["r²SCAN single point with electric field gradients, 2 runs (8 atoms): 15 s (960 k-points) and 41 s (2,112 k-points) on 16 vCPUs (AMD EPYC)."]}}